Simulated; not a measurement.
{"title": "Diffusion of O through CoTi, as an interstitial", "series": ["Light impurities in CoTi, between the sites", "O in intermetallic compounds, between the sites"], "method": "Plane-wave PAW DFT in VASP 6.6.1, in a neutral periodic cell of the ideal crystal, of fixed size, with no spin–orbit coupling. The supercells have no spin, though PBEsol tested the guest's main structures for a moment. The learned potentials PET-MAD-S 1.6 and PET-OMAD-S 1.0 proposed structures and shaped the optimiser's steps, and give none of the values. r²SCAN relaxed them with quicker settings: a coarse 2×2×2 k-mesh, a smearing of 0.2 eV, a cutoff of 400 eV, and softer PAW datasets, some with fewer semicore shells. Those also gave the guest's force constants, by central differences with the host held still. Its final energies are single points at 500 eV, with the recommended or harder datasets, on a 5×5×5 mesh in the coarse mesh's density (Harris's energy), extrapolated from a smearing of 0.1 eV to none. For those each structure was given any symmetry that it had within 0.1 Å, and stretched to those datasets' lattice, which was relaxed at 800 eV. r²SCAN+rVV10, PBEsol and RPBE gave single points at those structures on the coarse mesh, stretched to each one's own lattice (for r²SCAN+rVV10 only to first order, by the pressure), and take r²SCAN's correction for the mesh and its force constants. Each relaxed its own gases and elements.", "search": "Between them the potentials found 26 forms and tried 194 paths. r²SCAN's runs on those that could matter numbered 86 for single points, 4 for relaxations and 4 for searches for saddles. Each new saddle that converged was followed down to its ends. Twenty random cases were searched again, harder and from another seed but with the same potentials. They gave no path that was over 0.02 eV (1%) lower. The guest may push out a host atom that stays near, but the crystal has no other defect. In a real film, grain boundaries are often much faster than the lattice.", "definitions": "A migration barrier is the highest saddle of the lowest path found on which the guest can travel without end in those directions, over its lowest form. Directions are on the conventional cell's three axes. The diffusivity is a lone interstitial's, from harmonic transition-state theory for each hop found, summed over the crystal's network of them. It counts only the guest's own vibrations, and leaves out the host's, tunnelling, recrossing, expansion, melting and changes of phase. The theory fails where a barrier is under a few kT, and an error of 0.1 eV is 0.75 decades at 400 °C. The activation energy and D₀ are those of the tangent to ln D against 1/kT. The permeability is the interstitials' steady flux times a film's thickness, with 1 bar of each named gas on one side and no guest on the other. It assumes a dilute solution, surfaces in equilibrium with the gases, and that no compound of the guest forms, so under a reactive gas it's only a coefficient, to be scaled down to the guest's real activity. A relaxation volume is the defect's swelling of the crystal at a fixed shape: the rise in the cell's pressure times its volume, over the bulk modulus for an even scaling of the perfect crystal. A free crystal's can differ much where the crystal is anisotropic or its atoms shift under pressure, and a small one even in sign. The strain energy is roughly what the even swelling would release, and hasn't been taken off.", "known_errors": "The main method was set against measurements of B, C, N or O in compounds: 1 of its activation energies was off by 8% (0.17 eV too high). That had too few cases for a verdict. Any other quantity here is unchecked. In tests, a still finer mesh moved barriers by up to 0.04 eV (3%) in eight cases, harder datasets at 600 eV by up to 0.01 eV (1%) in six, and a self-consistent density by as much in five. The fine mesh's own correction can be 0.2 eV (about 10%), so the path that the coarse one chose may not be quite the lowest. The cell's size wasn't tested. Relaxation volumes come from the coarse mesh, and were up to 12% off for five interstitials, and probably about 20% for copper's vacancy, though one doubtful test gave 50%. A hop that seemed to lie well under the highest had only one single point, which can miss its top.", "doubts": ["Some of these results are doubtful; see the notes after them."], "host": {"name": "CoTi", "structure": "CsCl type", "space_group": "Pm-3m (221)", "r²SCAN lattice constants, Å": [2.954, 2.954, 2.954], "r²SCAN bulk modulus, under a uniform stretch with no relaxation, GPa": 197, "supercell": "108 sites, about 13 Å or more from their images", "formation energy, eV per atom": {"r²SCAN": -0.28, "PBEsol": -0.41, "RPBE": -0.35}, "r²SCAN mean Bader charges, e": {"Co": -1.3, "Ti": 1.3}}, "traps": "In r²SCAN, the Co vacancy binds this guest by 0.63 eV. In r²SCAN, the Ti vacancy binds this guest by 0.54 eV. That vacancy isn't a plain one: when alone a host atom takes another element's site, and with the guest a host atom takes another element's site. Such traps lower the effective diffusivity, but not the steady permeation by interstitials.", "values": {"migration barrier in all three dimensions, eV": {"static": {"r²SCAN": 1.02, "PBEsol": 1.51, "RPBE": 1.48}, "with zero-point energies": {"r²SCAN": 1.0, "PBEsol": 1.48, "RPBE": 1.45}}, "agreement": "r²SCAN, r²SCAN+rVV10, PBEsol and RPBE put the lowest static barrier from 1.02 to 1.51 eV, a spread of 48% of r²SCAN's value. Only r²SCAN is at its own minimum and saddle, which may explain part of that.", "log₁₀ of the permeability, in atoms m⁻¹ s⁻¹": {"under O₂": {"100 °C": {"r²SCAN": 63.8, "PBEsol": 52.3, "RPBE": 44.0}, "400 °C": {"r²SCAN": 43.6, "PBEsol": 37.2, "RPBE": 32.6}, "800 °C": {"r²SCAN": 34.3, "PBEsol": 30.3, "RPBE": 27.4}}, "under H₂O and H₂": {"100 °C": {"r²SCAN": 35.5, "PBEsol": 22.0, "RPBE": 17.3}, "400 °C": {"r²SCAN": 29.1, "PBEsol": 21.6, "RPBE": 19.0}, "800 °C": {"r²SCAN": 26.2, "PBEsol": 21.5, "RPBE": 19.9}}}}, "the lowest form, in r²SCAN": {"form": "The guest lies 1.48 Å from the nearest site, which is one of Co.", "guest's nearest atoms' distances, Å": {"Co": [1.93, 1.93], "Ti": [2.05, 2.05, 2.05, 2.05]}, "guest's Bader charge, e": -1.33, "guest's Bader volume, Å³": 8.5, "quanta of the guest's vibrations, meV": [60, 60, 60], "relaxation volume, Å³": 9.4, "strain energy of the fixed cell, eV": 0.04, "atoms around the guest (x y z from it, Å)": "Co 0.00 -1.93 0.00; Co 0.00 1.93 0.00; Ti -1.45 0.00 1.45; Ti 1.45 0.00 -1.45; Ti 1.45 0.00 1.45; Ti -1.45 0.00 -1.45; Co 0.00 1.48 3.03; Co -3.03 1.48 0.00; Co 0.00 -1.48 3.03; Co -3.03 -1.48 0.00; Co 3.03 1.48 0.00; Co 0.00 1.48 -3.03; Co 3.03 -1.48 0.00; Co 0.00 -1.48 -3.03"}, "the highest saddle for travel in all three dimensions, in r²SCAN": {"on a hop in which": "the guest moves 1.29 Å", "form": "The guest lies 1.23 Å from the nearest site, which is one of Co.", "guest's nearest atoms' distances, Å": {"Co": [1.9, 2.32], "Ti": [1.94, 1.99, 2.03, 2.38]}, "guest's Bader charge, e": -1.29, "guest's Bader volume, Å³": 9.0, "quanta of the guest's vibrations across the path, meV": [57, 71], "relaxation volume, Å³": 13.5, "strain energy of the fixed cell, eV": 0.08, "atoms around the guest (x y z from it, Å)": "Co 0.95 -1.40 0.87; Ti -1.34 0.73 -1.20; Ti 1.69 0.35 -0.98; Ti -0.90 0.36 1.78; Co 0.43 2.17 0.70; Ti -0.75 -2.10 -0.82; Ti 2.06 0.48 2.01; Co -2.68 -1.12 0.60; Co 0.58 -1.04 -2.78; Co -2.46 2.02 0.75; Ti -0.81 -2.48 2.02; Co 0.41 1.98 -2.63; Ti 2.09 -2.50 -1.00"}, "path": {"about": "These hops can be repeated without end, with any steps between forms that differ by under 0.35 Å, which are taken to have no barrier and aren't listed. Energies here are r²SCAN's with the quicker settings, which can be 0.1 eV or more off, over form A, which is the lowest. A form with no energy wasn't fully relaxed in DFT, and its shape may be a learned potential's. A is in none of these hops, so the barrier includes their forms' height over it, and reaching them from A may cost more.", "forms": {"A": {"energy, eV": 0.0, "form": "The guest lies 1.48 Å from the nearest site, which is one of Co.", "guest's nearest atoms' distances, Å": {"Co": [1.93, 1.93], "Ti": [2.05, 2.05, 2.05, 2.05]}}, "B": {"energy, eV": 0.03, "form": "The guest lies 1.47 Å from the nearest site, which is one of Co.", "guest's nearest atoms' distances, Å": {"Co": [1.93, 1.94], "Ti": [2.05, 2.05, 2.05, 2.05]}}, "C": {"energy, eV": null, "form": "The guest lies 1.21 Å from the nearest site, which is one of Co.", "guest's nearest atoms' distances, Å": {"Co": [1.89], "Ti": [1.92, 2.04, 2.05, 2.06]}}, "D": {"energy, eV": 0.08, "form": "The guest lies 1.48 Å from the nearest site, which is one of Co.", "guest's nearest atoms' distances, Å": {"Co": [1.94, 1.94], "Ti": [2.03, 2.03, 2.05, 2.06]}}, "E": {"energy, eV": null, "form": "The guest lies 1.43 Å from the nearest site, which is one of Co.", "guest's nearest atoms' distances, Å": {"Co": [1.93, 1.95], "Ti": [2.02, 2.03, 2.06, 2.09]}}, "F": {"energy, eV": null, "form": "The guest lies 1.39 Å from the nearest site, which is one of Co.", "guest's nearest atoms' distances, Å": {"Co": [1.92, 1.93], "Ti": [2.03, 2.05, 2.09, 2.09]}}, "G": {"energy, eV": null, "form": "The guest lies 1.45 Å from the nearest site, which is one of Co.", "guest's nearest atoms' distances, Å": {"Co": [1.93, 1.94], "Ti": [2.03, 2.05, 2.06, 2.07]}}, "H": {"energy, eV": null, "form": "The guest lies 1.44 Å from the nearest site, which is one of Co.", "guest's nearest atoms' distances, Å": {"Co": [1.92, 1.93], "Ti": [2.04, 2.05, 2.06, 2.13]}}, "I": {"energy, eV": null, "form": "The guest lies 1.44 Å from the nearest site, which is one of Co.", "guest's nearest atoms' distances, Å": {"Co": [1.94, 1.95], "Ti": [2.03, 2.06, 2.07, 2.09]}}}, "hops": [{"from": "B", "to": "C", "in which": "the guest moves 1.18 Å", "top, eV": 1.08}, {"from": "C", "to": "D", "in which": "the guest moves 1.29 Å", "top, eV": 1.18}, {"from": "D", "to": "E", "top, eV": null, "note": "No saddle was shown to join these forms. The path is a learned potential's or a straight one, which DFT checked only by single points."}, {"from": "E", "to": "F", "top, eV": null, "note": "No saddle was shown to join these forms. The path is a learned potential's or a straight one, which DFT checked only by single points."}, {"from": "F", "to": "G", "top, eV": null, "note": "No saddle was shown to join these forms. The path is a learned potential's or a straight one, which DFT checked only by single points."}, {"from": "G", "to": "H", "top, eV": null, "note": "No saddle was shown to join these forms. The path is a learned potential's or a straight one, which DFT checked only by single points."}, {"from": "H", "to": "I", "top, eV": null, "note": "No saddle was shown to join these forms. The path is a learned potential's or a straight one, which DFT checked only by single points."}, {"from": "I", "to": "I", "top, eV": null, "note": "No saddle was shown to join these forms. The path is a learned potential's or a straight one, which DFT checked only by single points."}, {"from": "I", "to": "H", "top, eV": null, "note": "No saddle was shown to join these forms. The path is a learned potential's or a straight one, which DFT checked only by single points."}, {"from": "H", "to": "G", "top, eV": null, "note": "No saddle was shown to join these forms. The path is a learned potential's or a straight one, which DFT checked only by single points."}, {"from": "G", "to": "F", "top, eV": null, "note": "No saddle was shown to join these forms. The path is a learned potential's or a straight one, which DFT checked only by single points."}, {"from": "F", "to": "E", "top, eV": null, "note": "No saddle was shown to join these forms. The path is a learned potential's or a straight one, which DFT checked only by single points."}, {"from": "E", "to": "D", "top, eV": null, "note": "No saddle was shown to join these forms. The path is a learned potential's or a straight one, which DFT checked only by single points."}, {"from": "D", "to": "C", "in which": "the guest moves 1.29 Å", "top, eV": 1.18}, {"from": "C", "to": "B", "in which": "the guest moves 1.18 Å", "top, eV": 1.08}]}, "notes_on_the_results": {"doubts": ["With spin, both r²SCAN and PBEsol make this crystal ferromagnetic, which may well be an error of theirs. These runs leave that out.", "With the highest saddle the whole cell distorts (its far half by 0.17 Å), so its energy may depend much on the cell's size."]}, "run_times": ["a perfect crystal, relaxed in r²SCAN in VASP, 4 runs (2 atoms): 70 to 251 s each on 32 vCPUs (AMD EPYC).", "a perfect crystal, relaxed in PBEsol in VASP, 3 runs (2 atoms): 37 to 151 s each on 32 vCPUs (AMD EPYC, Intel Xeon).", "a perfect crystal, relaxed in RPBE in VASP, 3 runs (2 atoms): 44 to 172 s each on 32 vCPUs (AMD EPYC, Intel Xeon).", "a perfect crystal, relaxed in r²SCAN+rVV10 in VASP, 3 runs (2 atoms): 136 to 262 s each on 32 vCPUs (AMD EPYC).", "a reference gas, relaxed in r²SCAN in VASP, with its vibrations, 3 runs (2 to 3 atoms): 197 to 478 s each on 16 vCPUs (AMD EPYC).", "a reference gas, relaxed in PBEsol in VASP, with its vibrations, 3 runs (2 to 3 atoms): 195 to 297 s each on 16 vCPUs (AMD EPYC, Intel Xeon).", "a reference gas, relaxed in RPBE in VASP, with its vibrations, 3 runs (2 to 3 atoms): 90 to 297 s each on 16 vCPUs (AMD EPYC, Intel Xeon).", "a reference gas, relaxed in r²SCAN+rVV10 in VASP, with its vibrations, 3 runs (2 to 3 atoms): 550 to 1,077 s each on 16 vCPUs (AMD EPYC).", "single points in r²SCAN and r²SCAN+rVV10 in VASP, with Bader charges by critic2, and r²SCAN's levels on the fine mesh, 6 runs (108 to 109 atoms): 5,205 to 14,046 s each on 32 vCPUs (AMD EPYC, Intel Xeon).", "a PBEsol single point in VASP, on the coarse mesh, 6 runs (108 to 109 atoms): 1,442 to 2,797 s each on 16 vCPUs (AMD EPYC, Intel Xeon).", "a RPBE single point in VASP, on the coarse mesh, 6 runs (108 to 109 atoms): 1,320 to 2,313 s each on 16 vCPUs (Intel Xeon).", "a search for forms and paths with the learned potential PET-MAD-S 1.6, which only proposes structures (109 atoms): 4,306 s on 8 vCPUs (AMD EPYC).", "a search for forms and paths with the learned potential PET-OMAD-S 1.0, which only proposes structures (109 atoms): 1,132 s on 8 vCPUs (AMD EPYC).", "the choice of the next runs, with any further paths from the learned potential PET-MAD-S 1.6, 10 runs: 5 to 290 s each on 4 vCPUs (AMD EPYC, Intel Xeon).", "a r²SCAN single point in VASP, to screen a proposed structure, 86 runs (109 atoms): 1,127 to 4,599 s each on 16 vCPUs (AMD EPYC, Intel Xeon).", "a r²SCAN relaxation in VASP, with the guest's force constants, 4 runs (109 atoms): 5,966 to 22,329 s each on 32 vCPUs (AMD EPYC).", "a r²SCAN search for a saddle in VASP, with the guest's force constants and a descent to its ends, 3 runs (109 atoms): 8,550 to 46,210 s each on 32 vCPUs (AMD EPYC, Intel Xeon).", "a r²SCAN search for a saddle in VASP, from an elastic band, with the guest's force constants and a descent to its ends (109 atoms): 15,379 s on 32 vCPUs (AMD EPYC).", "PBEsol single points in VASP, with and without spin, 2 runs (109 atoms): 3,582 to 3,633 s each on 16 vCPUs (AMD EPYC, Intel Xeon)."]}